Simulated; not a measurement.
{"formula": "BaLa2Ru", "space_group": "Pmmn", "property": "magnetic ground state among collinear orders", "method": {"name": "r²SCAN", "program": "dft", "known_error": "On metals with no moment on V to Ni or in an f shell in our tests, it told rightly whether a magnet has a net moment or is an antiferromagnet in 4 of 7, gave moments to 7 of 18 that have no magnetic order, and made weak magnets' moments several times too large. Its competing phases and elements may have used any of our builds. Put on one zero, their energies agreed within 0.13 meV per atom in nine of ten, but about one magnetic run in fifty ended in another state."}, "notes": ["The moments are spins alone, and a site's is that within a sphere whose radius is about 0.4 of its atom's shortest bond.", "A label such as La1 counts that element's sites, in the structure's order."], "caution": "Some of these results are doubtful; see the notes after them.", "values": {"magnetic_order": "antiferromagnetic", "kind_of_order_is_decided_in_this_method": true, "net_moment_μB_per_formula_unit": 0.0, "site_moments_μB": {"Ba": [0.05, -0.05, 0.01, -0.01], "La1": [0.01, -0.01], "La2": [0.03, -0.03, 0.0], "Ru": [0.02, -0.02, 0.0]}, "list_of_orders": [{"order": "spins opposed in all of the La1–La2 pairs at 3.75 Å", "energy_meV_per_magnetic_atom": -11.5}, {"order": "spins opposed in all of the Ba–Ba pairs at 4.50 Å", "energy_meV_per_magnetic_atom": -1.4}, {"order": "parallel spins", "energy_meV_per_magnetic_atom": 0}]}, "structure": {"origin_choice": 2, "cell": {"a": 4.376, "b": 5.563, "c": 12.727}, "sites": [["Ba", "2a", 0.25, 0.25, 0.1072], ["La", "2a", 0.25, 0.25, 0.4356], ["La", "2a", 0.25, 0.25, 0.7298], ["Ru", "2b", 0.25, 0.75, 0.3844]], "relaxed_in": "r²SCAN", "starting_structure": "a calculated one from the Alexandria database"}, "ground_state": {"method": "r²SCAN", "program": "dft", "energy_above_hull_meV_per_atom": null}, "notes_on_the_results": {"notes": ["By their coarse meshes of k-points, the list's energies can be several meV off.", "Spins are parallel out to 4.38 Å, and opposed in all of the La2–La2 pairs at 5.56 Å and in all of the Ru–Ru pairs at 5.56 Å. Each spin is spread over several atoms or lies between them. The spin density's absolute value adds up to 1.01 μB per formula unit, and the moments within atomic spheres, without their signs, to 0.06. The state that counts as parallel spins has a net moment of 0.29 μB per formula unit, though part of that state's own spin density is opposed, so that its absolute value adds up to 0.75. DFT often gives a metal weak moments that the real one lacks, so this one's may not be real.", "This is the lowest state found from 20 collinear starts. The list's distances and energies, per magnetic atom, are from rougher runs with fewer k-points, on the structure relaxed from parallel spins. The order that ends lowest has half of Ba–La2 at 4.10 Å opposed. With the two compared states relaxed and with the full k-points, this state lies 22 meV per magnetic atom below parallel spins. Most of the moment lies outside the spheres of the atoms that count as magnetic, so these energies aren't couplings between those atoms' spins. The list leaves out the starts that lost their opposed spins, or that were compared only on other k-points. With the full k-points, the start that is lowest in the list ends 7.1 meV per magnetic atom above this order, before either is relaxed. On the structure relaxed from parallel spins, this order lies 19.9 meV per magnetic atom below them with the full k-points, and 20 below them with a finer mesh. The atoms that count as magnetic here are 1/4 of the La and half of the Ru.", "In its magnetic order, a distortion shifts atoms by up to 0.02 Å, which is averaged out in the structure that is given."]}}